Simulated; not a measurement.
{"formula": "Fr2ZnFe(CN)6", "space_group": "Fm-3m", "property": "Mössbauer parameters", "of": {"nucleus": "57Fe"}, "method": {"name": "r²SCAN", "program": "dft", "known_error": "In our tests its isomer shifts missed 37 measured ones by 0.07 mm/s on average, and its splittings were typically a quarter off, but far more in FeSi, FeP and FeSe and where d orbitals are nearly degenerate."}, "notes": ["The parameters are for atoms at rest. Velocities are for the γ ray of 14.41 keV.", "The isomer shift is against α-iron, at room temperature, from the density at the nucleus by a straight line that is fitted to the measured shifts of 37 sites.", "The values leave out spin–orbit coupling.", "The remaining notes are on the crystal's structure and ground state.", "Nearly all the compounds of Fr from which the hull is built are copies of like elements' compounds, so a missing competing phase is likelier than usual.", "The gap in r²SCAN is typically 20 to 30% too narrow, by our tests."], "structure": {"cell": {"a": 10.373}, "sites": [["Fr", "8c", 0.25, 0.25, 0.25], ["Zn", "4a", 0, 0, 0], ["Fe", "4b", 0.5, 0.5, 0.5], ["C", "24e", 0.3185, 0, 0], ["N", "24e", 0.2059, 0, 0]], "relaxed_in": "r²SCAN", "starting_structure": "a guess, made by putting other elements into another crystal's structure, with its cell estimated from like compounds, by learned potentials and a fit to DFT's volumes"}, "values": {"sites": {"Fe": {"isomer_shift_mm_per_s": -0.17, "quadrupole_splitting_mm_per_s": 0}}}, "ground_state": {"method": "r²SCAN", "program": "dft", "energy_above_hull_meV_per_atom": 0, "magnetic_order": "none"}, "notes_on_the_results": {"notes": ["By Löwdin's projections, Fe's d orbitals hold 6.83 electrons. These counts move charge from anions to cations, so they compare only between sites with like neighbours, and to about 0.03 electron."]}, "run_times": {"this_property": ["r²SCAN single point with electric field gradients (16 atoms, 5×5×5 k-mesh): 14 s on 4 vCPUs (Intel Xeon).", "r²SCAN single point (16 atoms, 5×5×5 k-mesh): 17 s on 4 vCPUs (Intel Xeon).", "Together these used 2.1 vCPU-minutes."]}}